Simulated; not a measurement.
{"formula": "CsHg4I", "space_group": "F-43m", "property": "spin–orbit splittings at the band edges", "method": {"name": "r²SCAN with spin–orbit coupling", "program": "dft", "known_error": "In our tests on 11 semiconductors with no atom heavier than tellurium, r²SCAN's split-off energies were typically 5% under the measured ones (in Carrier and Wei, arXiv:cond-mat/0403409), while its gaps are usually too narrow, and its spin splittings have had only one test against measurement (Sakano et al., arXiv:1205.3005)."}, "notes": ["The bands, and so the gap, were made self-consistent with spin–orbit coupling, with no atom moved.", "The remaining notes are on the crystal's structure and ground state.", "With spin–orbit coupling a gap in r²SCAN is usually too narrow, so it needn't be nearer the real one than the gap without."], "caution": "The crystal's structure or ground state is in some doubt; see the notes after the results.", "structure": {"cell": {"a": 9.52}, "sites": [["Cs", "4a", 0, 0, 0], ["Hg", "16e", 0.6233, 0.6233, 0.6233], ["I", "4c", 0.25, 0.25, 0.25]], "relaxed_in": "r²SCAN", "starting_structure": "a calculated one from the Alexandria database"}, "values": {"r²SCAN_gap_without_the_coupling_eV": 0.9, "r²SCAN_gap_with_the_coupling_eV": 0.62, "valence_top_at": "W", "conduction_bottom_at": "Γ", "valence_spin_splitting_meV": 260, "conduction_spin_splitting_meV": 0, "conduction_spin_splitting_coefficient_α_eV_Å": "under 0.05"}, "ground_state": {"method": "r²SCAN", "program": "dft", "energy_above_hull_meV_per_atom": 89, "magnetic_order": "none"}, "notes_on_the_results": {"notes": ["Without the coupling, neither edge is a threefold level that lies clear of the other bands, so no split-off energy is given.", "Spins at the valence edge: the band's two branches lie 256 meV apart. The edge is a valley away from the k-points at which time reversal makes them meet, so it has no linear coefficient. Of such points the band comes nearest to the edge at X, 16 meV lower, near which its branches part by 2αk, with α of 0.10 eV Å across [1 0 0] and next to nothing along it.", "Spins at the conduction edge: the band's two branches lie within 1 meV of each other. Near Γ they have no splitting that is linear in k, or one with a coefficient under 0.05 eV Å.", "The remaining notes are on the crystal's structure and ground state.", "Without spin–orbit coupling, a narrow gap in r²SCAN of a compound of Sb, Te, Hg or Tl can be too wide as well as too narrow."]}, "run_times": {"this_property": ["r²SCAN+SOC single point with band energies (6 atoms, 4×4×4 k-mesh, with a search for the band edges over many further k-points): 11 s on 16 vCPUs (Intel Xeon)."]}}